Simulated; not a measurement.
{"formula": "CsI2", "space_group": "C2/m", "property": "spin–orbit splittings at the band edges", "method": {"name": "r²SCAN with spin–orbit coupling", "program": "dft", "known_error": "In our tests on 11 semiconductors with no atom heavier than tellurium, r²SCAN's split-off energies were typically 5% under the measured ones (in Carrier and Wei, arXiv:cond-mat/0403409), while its gaps are usually too narrow, and its spin splittings have had only one test against measurement (Sakano et al., arXiv:1205.3005)."}, "notes": ["The bands, and so the gap, were made self-consistent with spin–orbit coupling, with no atom moved.", "The crystal has an inversion, which with time reversal keeps every level twofold, so no band's spins are split.", "Coordinates of k are in the reciprocal axes of the conventional cell.", "The remaining notes are on the crystal's structure and ground state.", "The gap of a halide in r²SCAN+rVV10 is typically 25 to 35% too narrow, by our tests."], "values": {"r²SCAN_gap_without_the_coupling_eV": 1.64, "r²SCAN_gap_with_the_coupling_eV": 1.58, "valence_top_at": "near k = (0, 0.67, 0.5)", "conduction_bottom_at": "near k = (0.12, 0.01, −0.38)", "valence_spin_splitting_meV": 0, "valence_spin_splitting_coefficient_α_eV_Å": 0, "conduction_spin_splitting_meV": 0, "conduction_spin_splitting_coefficient_α_eV_Å": 0}, "structure": {"cell": {"a": 9.924, "b": 7.042, "c": 9.447, "beta": 90.44}, "sites": [["Cs", "4i", 0.2244, 0, 0.2346], ["I", "4i", 0.1512, 0, 0.8373], ["I", "4i", 0.3946, 0, 0.6056]], "relaxed_in": "r²SCAN+rVV10", "starting_structure": "a calculated one from the Alexandria database"}, "ground_state": {"method": "r²SCAN+rVV10", "program": "dft", "energy_above_hull_meV_per_atom": 51, "magnetic_order": "none"}, "notes_on_the_results": {"notes": ["Without the coupling, neither edge is a threefold level that lies clear of the other bands, so no split-off energy is given."]}, "run_times": {"this_property": ["r²SCAN single point, 2 runs (6 atoms): 14 s (36 k-points) and 33 s (128 k-points) on 4 vCPUs (Intel Xeon).", "r²SCAN single point with band energies, 4 runs (6 atoms, 36 k-points): from 18 s (bands at 15 k-points) to 30 s (bands at 51 k-points) on 4 vCPUs (Intel Xeon), summing to 97 s.", "r²SCAN+SOC single point with band energies (6 atoms, 36 k-points, with a search for the band edges over many further k-points): 88 s on 16 vCPUs (Intel Xeon).", "Together these used 33 vCPU-minutes."]}}